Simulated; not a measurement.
{"formula": "YNi5Sb3", "space_group": "Cmcm", "property": "Mössbauer parameters", "of": {"nucleus": "121Sb"}, "method": {"name": "r²SCAN", "program": "dft", "known_error": "In our tests its isomer shifts missed 16 measured ones by 0.5 mm/s on average, and its quadrupole couplings missed 83 measured ones of various elements, three of them Sb's, by 10% in the median."}, "notes": ["The parameters are for atoms at rest. Velocities are for the γ ray of 37.13 keV. The coupling is eQVzz, for the ground level's tabulated quadrupole moment Q of −543 mb (Stone, IAEA, INDC(NDS)-0833, 2021). A site's number counts its element's sites in the structure's order.", "The isomer shift is against InSb, from the density at the nucleus by a straight line that is fitted to the measured shifts of 16 sites. In our tests that line put InSb itself at +0.47 mm/s, and not at zero. How well it ranks similar crystals hasn't been tested.", "Spin–orbit coupling is left out, which can move the gradients at and beside Sb. In our tests it moved some heavy elements' by next to nothing, and Bi's in Bi₂Se₃ by over half.", "Where the asymmetry is near 1, the signs and Vzz's axis say little."], "caution": "The crystal's structure or ground state is in some doubt; see the notes after the results.", "values": {"sites": {"Sb1": {"isomer_shift_mm_per_s": 2.75, "quadrupole_coupling_mm_per_s": -2.65, "Vzz_1e21_V_per_m2": 6.05, "asymmetry": 0.81, "Vzz_axis": "along c"}, "Sb2": {"isomer_shift_mm_per_s": 1.48, "quadrupole_coupling_mm_per_s": -2.86, "Vzz_1e21_V_per_m2": 6.52, "asymmetry": 0.05, "Vzz_axis": "at 54° to its shortest bond (to Ni)"}}, "mean_isomer_shift_mm_per_s": 1.9}, "structure": {"cell": {"a": 4.231, "b": 13.941, "c": 10.183}, "sites": [["Y", "4c", 0, 0.2621, 0.25], ["Ni", "4a", 0, 0, 0], ["Ni", "8f", 0, 0.1796, 0.5381], ["Ni", "8f", 0, 0.4606, 0.1217], ["Sb", "4c", 0, 0.9269, 0.25], ["Sb", "8f", 0, 0.3605, 0.5819]], "relaxed_in": "r²SCAN", "starting_structure": "a guess, made by putting other elements into a known structure and scaling its cell"}, "ground_state": {"method": "r²SCAN", "program": "dft", "energy_above_hull_meV_per_atom": 79, "magnetic_order": "none"}, "notes_on_the_results": {"notes": ["By Löwdin's projections, Sb1's valence shell holds 1.55 s and 3.78 p electrons, of which the p orbital along the axis of Vzz holds 1.24 electrons, and the two across it 1.27 each on average; Sb2's valence shell holds 1.61 s and 3.72 p electrons, of which the p orbital along the axis of Vzz holds 1.18 electrons, and the two across it 1.27 each on average. These counts move charge from anions to cations, so they compare only between sites with like neighbours, and to about 0.03 electron. In our tests an imbalance of under 0.2 electron followed the gradient poorly. In a few test crystals an s electron was worth about −19 mm/s of shift, and a p electron +1.", "The remaining notes are on the crystal's structure and ground state.", "The crystal's relaxation moved far from the starting structure."]}, "run_times": {"this_property": ["r²SCAN single point with electric field gradients, 2 runs (18 atoms): 30 s (288 k-points) and 47 s (600 k-points) on 16 vCPUs (Intel Xeon).", "r²SCAN single point (18 atoms, 288 k-points): 50 s on 16 vCPUs (Intel Xeon).", "Together these used 34 vCPU-minutes."]}}